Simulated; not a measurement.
{"formula": "AgGaTe2", "space_group": "I-42d", "property": "barrier to an ion's migration", "of": {"ion": "Ag", "charge": 1, "mechanism": "interstitial", "path": "the easiest"}, "method": {"name": "r²SCAN+rVV10 in a supercell, on paths from nudged elastic bands in the learned potential PET-MAD", "program": "Our DFT code, with UPET 0.3.1 and ASE 3.30 for the paths", "known_error": "For insulators' own interstitials we have compared only four barriers with measurements, and plain r²SCAN was 0.2 to 0.4 eV too low for F in three fluorites, and 0.06 for Ag in AgBr."}, "notes": ["The barrier is the least energy, above the lowest form of one isolated interstitial, at which the hops that were found join into an endless path. The energy to make the interstitial, its binding to other defects, and zero-point motion are left out.", "The supercell has 64 atoms and repeats every 12.7 Å, with the crystal's lattice held. The interstitial is made by adding Ag⁺, against a uniform background charge, so no polaron goes with it.", "The potential's own figures, the hops' lengths and the size corrections come from structures that the learned potential PET-MAD relaxed and DFT didn't. The potential was trained on r²SCAN, and has no notion of charge.", "Each energy has its own size correction, for the strain between the defect and its periodic copies, which the potential finds in a cell of 320 atoms.", "Fixed settings of the search for hops, unless a run says otherwise: BFGS relaxes the defect's forms to 0.015 eV/Å or for 150 steps, whichever comes first. Each hop is first relaxed halfway along, in up to 5 of the roomiest ways past the atoms in between. Only hops that may bear on a barrier, and a few more, get a band, by one of those ways. Another way gets one only if its middle lies below that band's top, so a lower way can be missed. A band starts with 5 to 9 images between its ends, and has springs of 1 eV/Å² and the improved tangent. FIRE moves it to 0.3 eV/Å or for 25 steps, and then, with its top image climbing and looser limits for the others, to 0.04 eV/Å or for 80 steps. A band that passes a resting place is split there. A top image that hasn't settled is then moved on its own, by BFGS. A hop is given up if its ends relax to other places, if over 0.12 eV/Å is left on its top image, or if an atom jumps over 2.2 Å between images. In a larger cell BFGS relaxes each form and saddle to 0.01 eV/Å or for 110 steps, with a saddle kept from moving along its unstable mode, or along its band if none is found. It counts as lost there if its fastest atom's distance to one of its 4 nearest neighbours changes by over 0.3 Å. Any band still running 120 minutes into the search is stopped, and so is any relaxation at 180 minutes.", "Fixed settings of the denser bands in PET-MAD: up to 12 hops that still have no saddle, and may decide the easiest path or the barrier that was asked for, get such bands from two starts, and keep the lower. Those have 7 to 35 images between their ends, whatever number the run has set, and springs of 5 eV/Å². FIRE moves them whole for up to 250 steps, and only then do their top images climb, by BFGS. They are given up 220 minutes into the search, and in this potential the search's other two limits on time are 180 minutes longer than usual.", "Fixed settings of DFT's correction of a hop: it takes up to 10 quasi-Newton steps, which start from the potential's force constants and move no atom over 0.2 Å. They end once the next is predicted to change the energy by under 0.02 eV, or 0.06 after the last that is allowed, and that change is added. A saddle whose first forces reach 0.15 eV/Å (rms) is also tested by a step off it, if any step is left.", "The values leave out spin–orbit coupling.", "The remaining notes are on the crystal's structure and ground state.", "r²SCAN+rVV10 puts Cu's and Ag's filled d levels too high, so such a compound's gap is typically 0.6 to 1.1 eV too narrow, and can close.", "With spin–orbit coupling a gap in r²SCAN+rVV10 is usually too narrow, so it needn't be nearer the real one than the gap without."], "caution": "Some of these results are doubtful; see the notes after them.", "structure": {"cell": {"a": 6.327, "c": 12.049}, "sites": [["Ag", "4a", 0, 0, 0], ["Ga", "4b", 0, 0, 0.5], ["Te", "8d", 0.2685, 0.25, 0.125]], "relaxed_in": "r²SCAN+rVV10", "starting_structure": "a measured one from the Crystallography Open Database"}, "values": {"barrier_eV": 0.13, "path_crosses_the_crystal": "in all three directions", "hops_calculated_in_DFT": [{"between": "form A and form C", "atoms_move_by_Å": [1.68, 0.94], "saddle_above_the_lowest_form_eV": 0.13}, {"between": "form A and form C", "atoms_move_by_Å": [1.59, 0.86], "saddle_above_the_lowest_form_eV": 0.13}, {"between": "form A and form B", "length_Å": 2.47, "saddle_above_the_lowest_form_eV": 0.16}], "energy_above_the_lowest_form_eV": {"form A": 0.0, "form B": 0.05, "form C": 0.13}, "size_correction_in_the_barrier_eV": 0.01, "by_the_learned_potential_alone": {"barrier_eV": 0.13, "energies_along_the_limiting_hop_without_size_correction_eV": [0.0, 0.03, 0.07, 0.12, 0.13, 0.13, 0.12], "limiting_hop_bows_by_Å": 0.0}}, "ground_state": {"method": "r²SCAN+rVV10", "program": "our DFT code", "energy_above_hull_meV_per_atom": 0, "magnetic_order": "none"}, "repeats": [{"of": "a search for hops corrected by DFT", "report": ["Barrier for interstitial Ag, with the same supercell, interstitial and saddle calculated again in VASP: 0.13 eV. For the interstitial, DFT's energy is that of a structure which the potential relaxed and DFT didn't, since DFT's forces on it were already small. The barrier includes the same +0.01 eV for the cell's size, from structures that the potential relaxed and DFT didn't. Whether the interstitial gives up its charge to the crystal's bands was tested only in our DFT code.", "Only the lowest interstitial and the limiting saddle were repeated. The hops, and any correction for the cell's size, come from structures that the potential relaxed and DFT didn't."]}], "notes_on_the_results": {"notes": ["As the potential relaxes it, without DFT, the interstitial can rest in several forms. Form A is at (0.25, 0.30, 0.38), with 2 Ga at 2.99 Å, 6 Te at 3.00 to 3.41 Å and 2 Ag at 2.72 Å. Form B, which is 0.02 eV higher, is at (0.00, 0.00, 0.76), with 4 Te at 2.85 Å, 3 Ga at 3.22 to 3.29 Å and 3 Ag at 2.84 to 3.00 Å. Form C, which is 0.11 eV higher, is a pair of Ag atoms 2.78 Å apart, in place of one on a site of Ag.", "The limiting hop runs uphill nearly all the way, so the barrier is the interstitial's own energy at its upper end, from which it has next to no barrier against falling back. For the lowest interstitial, the other forms and the other saddles, DFT's energy is that of a structure which the potential relaxed and DFT didn't, since DFT's forces on it were already small.", "Where the potential has the limiting hop's saddle, the Ag that moves farthest has 3 Te at 2.72 to 2.79 Å and 2 Ga at 3.58 to 3.65 Å (of the other atoms the nearest is Ag, at 2.77 Å). On the site that it leaves, its nearest Te in the perfect crystal are 4 at 2.77 Å. If its nearest Te at the saddle had stayed where they are in the perfect crystal, they would be 2.53 to 2.70 Å away.", "On the potential's interstitial and saddle, r²SCAN+rVV10 found forces of 0.04 eV/Å (rms). Relaxing the saddle in r²SCAN+rVV10 moved atoms by up to 0.14 Å. That took 1 step for the saddle.", "To the potential this lattice is squeezed, with a mean pressure of 1.0 GPa, which can shift its own values.", "In the supercell the potential has 0.13 eV for the saddle that limits its own easiest path, and on the same structures, with no atom moved, a second potential, PET-OMat, has 0.15 eV.", "The search follows a limited number of forms and hops, and can miss a lower path. Of 7 candidate hops, 4 were followed to a saddle, and 1 of those proved to be several hops in a row. The search dropped 3 of the 7 beforehand, for lying over about 5 eV halfway or for sliding to another resting place.", "The remaining notes are on the crystal's structure and ground state.", "Learned potentials relaxed some other structures of this formula and put them higher, and DFT didn't calculate them, so one may still be lower."]}, "run_times": {"this_property": ["The learned potential PET-MAD, relaxations and nudged elastic bands for an interstitial's hops, then single points of the smaller cell in PET-OMat (65 atoms, at least 4 paths, minima and saddles relaxed again with 321 atoms): 3.0 min on 16 vCPUs (AMD EPYC).", "The learned potential PET-MAD, finite-difference Hessian to precondition DFT's steps, 6 runs (65 atoms): 35 to 47 s each on 4 vCPUs (Intel Xeon), summing to 4.1 min.", "Our DFT code, r²SCAN+rVV10 single point, 7 runs (65 atoms, 4 k-points, charged cell): 30 to 37 s each on 16 vCPUs (AMD EPYC), summing to 3.9 min.", "Together these used 2.1 vCPU-hours."]}}